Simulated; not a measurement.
{"formula": "Ca2AgAu2Zn", "space_group": "Ibam", "property": "plasma frequency and Fermi velocity", "method": {"name": "r²SCAN", "program": "The DFT code and BoltzTraP2 26.3.1", "known_error": "In our tests on 28 metals, its plasma frequencies missed the measured ones by 13% in the median and were mostly too high, most of all in the magnets Fe and FeSn, at 1.7 and 2.6 times the measured."}, "notes": ["BoltzTraP2 interpolated the bands from 980 irreducible k-points. The sums over the Fermi surface are at 300 K, without spin–orbit coupling. The plasma frequency is Drude's, unscreened. All electrons are taken to have one mean free path λ, which isn't calculated. Correlations that make electrons heavier are left out."], "values": {"plasma_frequency_eV": 4.4, "rms_fermi_velocity_1e5_m_per_s": 5.82, "resistivity_times_mean_free_path_1e-16_ohm_m2": 16.6, "lowest_plasma_frequency_eV": 3.1, "highest_plasma_frequency_eV": 4.93, "resistivity_times_mean_free_path_along_best_axis_1e-16_ohm_m2": 13.3, "resistivity_times_mean_free_path_along_worst_axis_1e-16_ohm_m2": 29.8}, "structure": {"cell": {"a": 6.056, "b": 14.613, "c": 6.039}, "sites": [["Ca", "8j", 0.234, 0.1694, 0], ["Ag", "4a", 0, 0, 0.25], ["Au", "8j", 0.2239, 0.3807, 0], ["Zn", "4b", 0.5, 0, 0.25]], "relaxed_in": "r²SCAN", "starting_structure": "a calculated one from the Alexandria database"}, "ground_state": {"method": "r²SCAN", "program": "dft", "energy_above_hull_meV_per_atom": 36, "magnetic_order": "none"}, "notes_on_the_results": {"notes": ["The plasma frequency is 4.93 eV along a, 4.92 along c and 3.10 along b, with a root mean square of 4.40. On their own k-mesh, these sums have 0.49 states per eV and atom at the Fermi level.", "The resistivity times λ is 13.3 × 10⁻¹⁶ Ω m² along c, 13.8 along a and 29.8 along b, with a harmonic mean of 16.6."]}, "run_times": {"this_property": ["r²SCAN single point with band energies, 7 runs (12 atoms, 200 k-points): from 12 s (bands at 59 k-points) to 49 s (bands at 980 k-points) on 16 vCPUs (AMD EPYC), summing to 3.5 min.", "BoltzTraP2, band interpolation and Boltzmann transport, 4 runs (12 atoms, 5 bands): from 3 s (59 irreducible k-points) to 8 s (980 irreducible k-points) on 4 vCPUs (AMD EPYC), summing to 22 s.", "Together these used 57 vCPU-minutes."]}}